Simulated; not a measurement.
{"formula": "TlBiIn2I6", "space_group": "R3", "property": "orbital make-up of the electronic states", "method": {"name": "r²SCAN+rVV10, with Löwdin's projections of the states", "program": "our DFT code", "known_error": "In our tests on 61 crystals, our DFT code and VASP agreed within 0.05 eV on a centre and 1 point on a share nine times in ten, but another choice of orbitals often changes a share by 10 to 60% of itself, and typically moves a centre by 0.1 eV, or by 0.3 for an early metal's d and 0.7 for a metal's p."}, "notes": ["Our DFT code projects the states on free atoms' orbitals, made orthogonal by Löwdin's method, and our own script averages over energy, so counts and shares are approximate.", "A shell's centre is the mean energy of the middle 80% of its filled states, over all its element's atoms, and its marks are the means around their 10% and 90% points. Its count includes its share of the bonds, so a formally empty shell has one too.", "Energies are from the valence-band top, and states are counted down to −17 eV. A shell may have gaps between its marks, so its centre is a mean and needn't be a level. Weight in a distant band can pull a mark far out, and the centre too.", "The shares of the highest filled and the lowest empty state are means over any states that are degenerate with them. Those within 0.3 eV can differ, since a flatter band nearby can outweigh that state.", "The rest of the states lies in shells that aren't named, such as most elements' outer s, or in no orbital, as between the atoms.", "These states are calculated without spin–orbit coupling, which would split Bi 6p, I 5p, In 5p and Tl 6p, and could mix or swap the make-up of the band edges.", "The remaining notes are on the crystal's structure and ground state.", "Without spin–orbit coupling, the gap in r²SCAN+rVV10 of a compound of Pb, Bi or Po can be far wider than the real one, as it is in PbTe and Bi₂Te₃.", "With spin–orbit coupling a gap in r²SCAN+rVV10 is usually too narrow, so it needn't be nearer the real one than the gap without."], "structure": {"cell": {"a": 8.607, "c": 21.153}, "sites": [["Tl", "3a", 0, 0, 0], ["Bi", "3a", 0, 0, 0.4896], ["In", "3a", 0, 0, 0.2843], ["In", "3a", 0, 0, 0.8013], ["I", "9b", 0.0142, 0.3948, 0.2366], ["I", "9b", 0.0543, 0.6755, 0.0666]], "relaxed_in": "r²SCAN+rVV10", "starting_structure": "a calculated one from the Alexandria database"}, "values": {"filled_shells": {"Tl 6s": {"electrons_per_atom": 1.9, "centre_eV": -4.51, "lower_mark_eV": -5.5, "upper_mark_eV": -0.9}, "Tl 6p": {"electrons_per_atom": 1.0, "centre_eV": null, "lower_mark_eV": null, "upper_mark_eV": -1.6}, "Bi 6s": {"electrons_per_atom": 2.0, "centre_eV": -10.86, "lower_mark_eV": -13.2, "upper_mark_eV": -5.1}, "Bi 6p": {"electrons_per_atom": 2.3, "centre_eV": null, "lower_mark_eV": null, "upper_mark_eV": -2.8}, "In 5s": {"electrons_per_atom": 2.0, "centre_eV": -2.73, "lower_mark_eV": -4.5, "upper_mark_eV": -0.3}, "In 5p": {"electrons_per_atom": 0.9, "centre_eV": null, "lower_mark_eV": null, "upper_mark_eV": -1.5}, "I 5p": {"electrons_per_atom": 5.2, "centre_eV": -2.03, "lower_mark_eV": -3.9, "upper_mark_eV": -0.9}}, "shares_within_0.3_eV_of_the_valence_band_top_percent": {"I 5p": 58, "In 5s": 36, "In 5p": 2, "Tl 6s": 1, "the rest": 2}, "shares_within_0.3_eV_of_the_conduction_band_bottom_percent": {"Bi 6p": 45, "I 5p": 19, "Tl 6p": 16, "In 5p": 9, "the rest": 10}, "shares_of_the_highest_filled_state_percent": {"I 5p": 58, "In 5s": 33, "Tl 6s": 4, "In 5p": 2, "Bi 6s": 1, "the rest": 1}, "shares_of_the_lowest_empty_state_percent": {"Bi 6p": 47, "Tl 6p": 20, "I 5p": 17, "In 5p": 6, "the rest": 10}}, "ground_state": {"method": "r²SCAN+rVV10", "program": "our DFT code", "energy_above_hull_meV_per_atom": 82, "magnetic_order": "none"}, "notes_on_the_results": {"notes": ["Part of Tl 6p lies far down, among the s bands, which pull its lower mark down to −12.4 eV, and can pull its centre too, which comes out at −4.24 eV, so neither is given as a value.", "Part of Bi 6p lies far down, among the s bands, which pull its lower mark down to −10.5 eV, and can pull its centre too, which comes out at −4.14 eV, so neither is given as a value.", "Part of In 5p lies far down, among the s bands, which pull its lower mark down to −12.4 eV, and can pull its centre too, which comes out at −3.59 eV, so neither is given as a value."]}, "run_times": {"this_property": ["Our DFT code, r²SCAN+rVV10 single point with density of states (10 atoms, 4×4×4 k-mesh, 8×8×8 k-mesh for the density of states): 34 s on 16 vCPUs (AMD EPYC)."]}}